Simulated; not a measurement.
{"formula": "MgZnSe2", "space_group": "P-4m2", "property": "a dopant's or impurity's charge states, levels and formation energy", "of": {"defect": "interstitial Li"}, "series": ["Guests between the atoms in MgZnSe2 (P-4m2)", "Li between the atoms in different crystals"], "results": {"r²SCAN+rVV10": {"method": {"name": "r²SCAN+rVV10 supercell at one k-point, searched from several starting structures in PBEsol, corrected for its size, and set against HSE06's band edges, with the energies of the states that are stable or nearly so from a larger supercell of 96 atoms", "program": "VASP 6.6.1 for the supercells and the alignment of the band edges, and our DFT code for the host's permittivities, gap in HSE06 and competing phases, with our own scripts for the search, the relaxations and the size correction", "known_error": "As it's run here, against 10 measured levels of interstitials (all in Si or Ge), this method was 0.08 eV off on average, or 7% of the gap (18% at worst), where guessing mid-gap is 27% off. Any that it didn't find in the gap (2) count as at its edge. That passed our mark. The tests of the method as it's run here weren't blind: the calculation, and our rules for which values count, were refined after results on those cases had been seen, though nothing was fitted to them. Formation energies were checked only for 8 interstitial 3d metals in Si, and were 0.43 eV (16%) from measured ones on average, and mostly too low.", "formation_energies": "They are VASP's, all lowered by 0.01 eV, which is our DFT code's difference from it on single points at a charge of +1, each with its own elements. That is because VASP's PAW files here are lighter."}, "values": {"host_band_gap_in_HSE06_eV": 2.94, "stable_charges": [1, 0], "transition_levels": [{"charges": "+1/0", "rests_on": "a hydrogen-like model with r²SCAN's band mass", "above_valence_band_eV": 2.9, "below_conduction_band_eV": 0.04, "kind": "shallow donor"}], "formation_energy_with_fermi_level_at_valence_band_top_eV": {"+1": -1.42, "0": 1.49}, "formation_energy_with_fermi_level_in_mid_gap_eV": 0.05, "growth_for_these_energies": {"favours_the_defect": "most", "chemical_potentials_from_elements_at_0_K_eV": {"Li": -1.3}, "in_equilibrium_with": ["the phases into which the crystal would decompose, in its place", "elemental Zn", "solid ZnSe from the Materials Project", "solid Li₂Se from the Materials Project"]}}, "bader_charges": {"method": "Bader's partition of r²SCAN+rVV10's density in our DFT code, on VASP's structures and spins, in units of e. They are usually much smaller than formal charges.", "by_the_cell's_charge": {"+1": {"guest": 0.87, "nearest_neighbours": [{"element": "Zn", "count": 4, "mean_charge": 0.84, "in_the_perfect_crystal": 0.85}, {"element": "Se", "count": 4, "mean_charge": -1.3, "in_the_perfect_crystal": -1.25}]}}}, "second_code": {"method": "Our DFT code repeated the stable states in r²SCAN+rVV10 as single points on VASP's structures and spins, with its own PAW files and its own energies of the elements. It then searched each for a lower electronic state, with the spin free and the atoms held. The structures, the band edges, any change in a larger supercell and any hydrogen-like estimate are taken from the first calculation, so those aren't checked.", "formation_energy_from_the_elements_in_mid_gap": {"VASP_eV": -1.24, "dft_eV": -1.25, "difference_as_percent": -1.1}, "search_by_charge": {"+1": "It found no state more than 0.05 eV lower."}}}, "HSE06": {"method": {"name": "HSE06 supercell at one k-point, with the atoms relaxed from where r²SCAN+rVV10 left them after a search in PBEsol, and corrected for its size, with r²SCAN+rVV10's changes of energy in a larger supercell of 96 atoms", "program": "Our DFT code, after the semilocal runs in VASP 6.6.1, with our own scripts for the search, the relaxations and the size correction", "known_error": "As it's run here, against 9 measured levels of interstitials (all in Si or Ge), this method was 0.13 eV off on average, or 12% of the gap (28% at worst), where guessing mid-gap is 26% off. Any that it didn't find in the gap (2) count as at its edge. That missed our pass mark, since it lacked over a fifth of the levels. It gave no value for 1 more. The tests of the method as it's run here weren't blind: the calculation, and our rules for which values count, were refined after results on those cases had been seen, though nothing was fitted to them."}, "values": {"host_band_gap_eV": 2.94, "stable_charges": [1, 0], "transition_levels": [{"charges": "+1/0", "rests_on": "a hydrogen-like model with r²SCAN's band mass", "above_valence_band_eV": 2.9, "below_conduction_band_eV": 0.04, "kind": "shallow donor"}]}}, "DD-RSH-CAM": {"method": {"name": "DD-RSH-CAM supercell at one k-point, with the atoms relaxed from where r²SCAN+rVV10 left them after a search in PBEsol, and corrected for its size, with r²SCAN+rVV10's changes of energy in a larger supercell of 96 atoms", "program": "Our DFT code, after the semilocal runs in VASP 6.6.1, with our own scripts for the search, the relaxations and the size correction", "known_error": "As it's run here, against 9 measured levels of interstitials (all in Si or Ge), this method was 0.23 eV off on average, or 20% of the gap (54% at worst), and mostly too high, where guessing mid-gap is 26% off. Any that it didn't find in the gap (2) count as at its edge. That missed our pass mark, since it lacked over a fifth of the levels. It gave no value for 1 more. The tests of the method as it's run here weren't blind: the calculation, and our rules for which values count, were refined after results on those cases had been seen, though nothing was fitted to them."}, "values": {"host_band_gap_eV": 3.75, "stable_charges": [1, 0], "transition_levels": [{"charges": "+1/0", "rests_on": "a hydrogen-like model with r²SCAN's band mass", "above_valence_band_eV": 3.71, "below_conduction_band_eV": 0.04, "kind": "shallow donor"}]}}}, "agreement": "The functionals r²SCAN+rVV10, HSE06 and DD-RSH-CAM agree that this defect can turn positive (a donor level), and that it is stable at a charge of +1 and 0. A level counts here however deep it is, and needn't dope the crystal. The one level that can be compared is (+1/0): r²SCAN+rVV10, HSE06 and DD-RSH-CAM make it shallow by the same hydrogen-like model, and differ by under 1% of the gap. These results aren't independent: the hybrids start from r²SCAN+rVV10's structures and spins, or from each other's, and try no other charge, and r²SCAN+rVV10 takes HSE06's band edges.", "formation_energy_from_the_elements_in_mid_gap": {"about": "The guest comes from its element at 0 K, and any atom that it replaces returns to its own, so no compound limits their chemical potentials. The Fermi level is in the middle of HSE06's gap, and each method has its own lowest charge there. The elements have r²SCAN's structures and magnetic orders in each method, but for weak moments and moves worth under 0.05 eV, and any change that r²SCAN found in a larger supercell is added in each. Unless it's noted otherwise, the r²SCAN and rev-vdW-DF2 values are VASP's, shifted by our DFT code's difference from it on single points in r²SCAN. The HSE06 value comes from the same code and supercells as its levels, with no dispersion forces. The rev-vdW-DF2 value comes from single points in VASP on r²SCAN's structures and spins, at each charge within 0.5 eV of the lowest in r²SCAN. HSE06's and rev-vdW-DF2's formation energies haven't been checked against measurements.", "r²SCAN+rVV10": {"program": "VASP, shifted towards our DFT code", "charge": 1, "energy_eV": -1.25}, "HSE06": {"program": "our DFT code", "charge": 1, "energy_eV": -1.2, "by_charge_with_fermi_level_at_valence_band_top_eV": {"+1": -2.67}}, "rev-vdW-DF2": {"program": "VASP, shifted towards our DFT code", "charge": 1, "energy_eV": -1.15}, "agreement": {"on_the_sign": "they agree", "spread_eV": 0.1, "spread_as_percent_of_the_mean_size": 8}}, "explaining_quantities": {"about": "These are for the first supercell, and the charges that came out stable, except those whose energy is only an estimate. Each functional relaxes from the last one's structure, and stops once it's predicted to gain under 8 meV more (16 in r²SCAN, after its first step), so distances may be a few hundredths of an Å off its own minimum, or still the last one's. One k-point can split bonds that should be equal, by as much as 6% for a soft centre in a narrow gap, and so a splitting of that size doesn't show a real distortion. A guest's move off its site may be false too. Orbitals are Kohn–Sham ones at the supercell's one k-point, which misses the band edges, and count from that functional's own valence-band top with no correction for the cell's charge, so they aren't transition levels. The nearest atoms needn't all be bonded.", "host_band_edges_on_r²SCAN+rVV10's_structure_with_the_mean_potentials_aligned": {"r²SCAN+rVV10": {"valence_band_top_eV": 0.0, "conduction_band_bottom_eV": 2.42}, "HSE06": {"valence_band_top_eV": -0.35, "conduction_band_bottom_eV": 2.6}}, "host_static_permittivity_in_r²SCAN_principal_values": [7.8, 8.1, 8.1], "r²SCAN+rVV10": {"moments_and_shares": "within VASP's atomic spheres", "by_charge": {"+1": {"no_atom_moved_in_this_functional": true, "nearest_atoms_Å": {"Se": [2.46, 2.46, 2.47, 2.47], "Zn": [2.96, 2.97, 2.97, 2.97], "Mg": [3.03, 3.04]}, "largest_move_of_a_host_atom_Å": 0.13, "the_cell's_moment_μB": 0, "highest_filled_orbital": {"eV": -0.29, "percent_on_the_guest": 0}, "lowest_empty_orbital": {"eV": 3.28, "percent_on_the_guest": 0}}}}, "HSE06": {"moments_and_shares": "Hirshfeld's and Voronoi's, in our DFT code", "by_charge": {"+1": {"nearest_atoms_Å": {"Se": [2.45, 2.45, 2.45, 2.46], "Zn": [2.97, 2.98, 2.98, 2.98], "Mg": [3.04, 3.04]}, "largest_move_of_a_host_atom_Å": 0.13, "the_cell's_moment_μB": 0, "highest_filled_orbital": {"eV": -0.31, "percent_on_the_guest": 0}, "lowest_empty_orbital": {"eV": 3.88, "percent_on_the_guest": 1}}}}, "DD-RSH-CAM": {"moments_and_shares": "Hirshfeld's and Voronoi's, in our DFT code", "by_charge": {"+1": {"nearest_atoms_Å": {"Se": [2.45, 2.45, 2.45, 2.45], "Zn": [2.98, 2.98, 2.98, 2.99], "Mg": [3.03, 3.04]}, "largest_move_of_a_host_atom_Å": 0.13, "the_cell's_moment_μB": 0, "highest_filled_orbital": {"eV": -0.32, "percent_on_the_guest": 0}, "lowest_empty_orbital": {"eV": 4.69, "percent_on_the_guest": 1}}}}}, "structure": {"host": {"relaxed_in": "r²SCAN+rVV10", "relaxed_by": "our DFT code", "cell": {"a": 4.081, "c": 5.816}, "sites": [["Mg", "1a", 0, 0, 0], ["Zn", "1c", 0.5, 0.5, 0.5], ["Se", "2g", 0, 0.5, 0.2628]], "starting_structure": "an ordered model of a disordered alloy, made by putting other elements into a structure from the Materials Project or the Crystallography Open Database and relaxing it with the learned potential PET-OMat"}, "defect_in_r²SCAN+rVV10": {"supercell_vectors_Å": [[-4.081, -8.161, -5.816], [4.081, -8.161, 5.816], [-8.161, 4.081, 5.816]], "the_16_nearest_atoms_from_the_guest_by_charge_Å": {"+1": [["Se", 0.0, 2.03, -1.39], ["Se", 2.02, 0.01, 1.4], ["Se", 0.0, -2.03, -1.4], ["Se", -2.03, -0.01, 1.4], ["Zn", 2.08, 2.11, 0.01], ["Zn", 2.1, -2.09, 0.0], ["Zn", -2.1, 2.09, 0.0], ["Zn", -2.1, -2.11, 0.0], ["Mg", -0.01, 0.0, -3.03], ["Mg", 0.0, -0.01, 3.04], ["Se", 4.09, 2.03, -1.37], ["Se", -4.09, 2.02, -1.39], ["Se", -2.04, 4.08, 1.41], ["Se", -4.1, -2.04, -1.38], ["Se", 2.03, -4.1, 1.38], ["Se", 2.02, 4.11, 1.39]]}}}, "notes": {"on all the methods": ["Charges from +1 to −1 were calculated, in a supercell of 48 atoms whose images lie 10.8 Å apart. There, at one mean-value k-point, away from Γ, VASP relaxed 37 defect structures with PBEsol, and then, with r²SCAN+rVV10, the best at each charge that the defect held. A relaxation stops, often at its first step in the second functional, once it is predicted to gain under 4 meV more in the first or 8 meV in the second (16 after its first step), and that gain is counted. One that runs out of steps may have up to 50 meV left. The size correction (after Kumagai and Oba) uses a static permittivity of 7.8 to 8.1 by axis. Of the structures in PBEsol, 24 began from random places, at a charge of +1. An earlier best structure at each such charge was also relaxed further in PBEsol, towards a tolerance of 0.2 meV. Where PBEsol left other forms near the best there, the lowest few were relaxed in r²SCAN+rVV10 too. That stage found no clearly lower state that is counted.", "Only its likeliest places and some random ones were calculated, so a lower one may have been missed.", "A guest that takes a host atom's site, and leaves that atom between the others, can count as this defect too, but the search often misses such forms. The values aren't compared with those of the two as separate defects, which may cost less.", "Only the nearest neighbours are listed, so longer bonds may be left out.", "Every value leaves out spin–orbit coupling, which in r²SCAN+rVV10 narrows the host's gap by 0.12 eV (5%).", "The host was relaxed with its symmetry kept. On a coarser k-mesh that both codes took, VASP's gap with the supercell's PAW files differs from our DFT code's in HSE06 by −0.015 eV (−0.5%), and in DD-RSH-CAM by −0.023 eV (−0.6%).", "DD-RSH-CAM's share of exact exchange comes from the electronic permittivity in r²SCAN, and wasn't made self-consistent. Fitted to the screening in the random-phase approximation on r²SCAN's bands, its inverse range is 1.19 Å⁻¹.", "The search can still miss a lower structure. In 91 settled defects of a random sample, twelve further random starting structures at each charge that they held lowered the least energy at some Fermi level by over 0.1 eV in 11, in r²SCAN's first supercell. The median of those falls was 0.4 eV (17% of the gap), and the largest 1.9 eV. Counting unstable charges too, 27 of 424 states fell by over 0.1 eV. This record's search had one more round than was tested there, and how often that still misses a structure wasn't measured.", "To scale any error here, 0.1 eV is 3.4% of this crystal's gap in HSE06. The tests and other runs of ours that the methods' notes cite mostly used earlier builds of the programs."], "on r²SCAN+rVV10": ["Aligned by the mean electrostatic potential, HSE06's valence-band top lies 0.35 eV below r²SCAN+rVV10's, and its conduction-band bottom 0.18 eV above r²SCAN+rVV10's, whose gap is 2.42 eV with the supercell's settings. Unless it is said below, a deep level stays put while those edges move, so its depth changes by that edge's shift.", "With r²SCAN+rVV10, VASP also relaxed the states that are stable or nearly so in a larger supercell, of 96 atoms whose images lie 14.2 Å apart, and corrected them likewise. That changed their energies by −0.01 eV at +1. The results include those changes, while the structures are the first cell's. Any other charge takes the change of the nearest one that was repeated. Counting from the valence-band top, the first cell alone gave (+1/0) shallow, about 0.038 eV from the conduction-band bottom by a hydrogen-like model.", "The level (+1/0) is shallow: no deeper state of its electron was found by a search that began in PBEsol, and a hydrogen-like model with a calculated band mass of 0.18 free-electron masses binds it by roughly 0.038 eV.", "At a charge of +1, it has 4 Se at 2.47 Å and 4 Zn at 2.97 Å.", "These energies put the crystal 29 meV per atom above its competing phases of other formulas, which is within the functional's error, so it is taken as level with them, which narrows the chemical potentials' range or fixes them. From its element at 0 K, whatever else that would form, it costs 1.30 eV less.", "With the Fermi level less than 1.42 eV above the valence-band top its energy is below zero, so it would form until it had pushed the Fermi level back.", "HSE06 often makes so wide a gap too narrow, by a few tenths of an eV or, in the widest, by over 2 eV, so levels may lie further from one edge or both than is given, and one just inside the true gap may be missed. The edges' error also passes into the formation energies of charged states, and of those with a shallow or localised carrier.", "The chemical potentials rest on energies at 0 K in r²SCAN+rVV10, by our DFT code, of the elements, the host and any competing phases, each relaxed within its symmetry and searched for lower magnetic states in small cells. Those phases were picked from lists of known and predicted crystals by earlier calculations and learned potentials' estimates, so one may have been missed. Unmeasured cells that seem to be only the host with a little of the guest weren't counted."], "on HSE06": ["Our DFT code then relaxed the perfect cell and two of the defect's structures in HSE06, on the same lattice but without dispersion forces. The perfect cell's atoms moved by up to 0.01 Å, which gained 0.00 eV, and the defect's structures were given the same moves beforehand. The valence-band top and the gap of 2.94 eV are HSE06's by our DFT code for the crystal's own cell, whose atoms were relaxed likewise, but on a k-mesh and with its symmetry kept. That hardly changed the gap.", "At each structure's end our DFT code searched for a lower electronic state, with the net spin free. The atoms were held in that search, so it can miss a state that is lower only once they have moved. For the states that count it found none more than 0.03 eV lower.", "With r²SCAN+rVV10, VASP also relaxed the states that are stable or nearly so in a larger supercell, of 96 atoms whose images lie 14.2 Å apart, and corrected them likewise. That changed their energies by −0.01 eV at +1. HSE06 wasn't run in that cell, and its energies at those charges are given the same changes. Any other charge takes the change of the nearest one that was repeated.", "As the Fermi level rises through the gap, the defect's charge goes from +1 to 0. (+1/0) is shallow: no deeper state of its electron was found, and a hydrogen-like model with a calculated band mass of 0.18 free-electron masses binds it by roughly 0.038 eV. No negative state was found to be stable in the gap.", "Counting from the valence-band top, the study from r²SCAN+rVV10's energies, in the same gap, has (+1/0) shallow, about 0.038 eV from the conduction-band bottom by a hydrogen-like model.", "At a charge of +1, it has 4 Se at 2.45 Å and 4 Zn at 2.98 Å.", "In HSE06 some of the charge is in a band at a charge of 0, so that state is left out.", "The defect's own relaxation in HSE06 gained 0.01 eV at +1.", "These further numbers aren't settled. A state at a charge of 0 isn't counted, since some of the charge is in a band. If it is counted, then by HSE06's own states, at +1 and 0, (+1/0) lies 0.65 eV inside the conduction band. The energy of so spread an electron depends on the cell. At its one k-point, the perfect crystal's lowest empty level lies 1.03 eV above the conduction-band bottom, and the electron gains up to 0.11 eV by exchange with itself.", "A shallow level's depth isn't the hybrid's own, since the model takes the mass and permittivity that the study in r²SCAN used. HSE06 often makes so wide a gap too narrow, by a few tenths of an eV or, in the widest, by over 2 eV, so levels may lie further from one edge or both than is given, and one just inside the true gap may be missed."], "on DD-RSH-CAM": ["Our DFT code then relaxed the perfect cell and two of the defect's structures in DD-RSH-CAM, on the same lattice but without dispersion forces. The perfect cell's atoms moved by up to 0.02 Å, which gained 0.04 eV, and the defect's structures were given the same moves beforehand. The valence-band top and the gap of 3.75 eV are DD-RSH-CAM's by our DFT code for the crystal's own cell, whose atoms were relaxed likewise, but on a k-mesh and with its symmetry kept. That widened the gap by 0.01 eV. DD-RSH-CAM's share of exact exchange falls from 100% at short range to 19% at long range, which is the inverse of the crystal's electronic permittivity, and is half way between at 0.4 Å.", "At each structure's end our DFT code searched for a lower electronic state, with the net spin free. The atoms were held in that search, so it can miss a state that is lower only once they have moved. For the states that count it found none more than 0.03 eV lower.", "With r²SCAN+rVV10, VASP also relaxed the states that are stable or nearly so in a larger supercell, of 96 atoms whose images lie 14.2 Å apart, and corrected them likewise. That changed their energies by −0.01 eV at +1. DD-RSH-CAM wasn't run in that cell, and its energies at those charges are given the same changes. Any other charge takes the change of the nearest one that was repeated.", "As the Fermi level rises through the gap, the defect's charge goes from +1 to 0. (+1/0) is shallow: no deeper state of its electron was found, and a hydrogen-like model with a calculated band mass of 0.18 free-electron masses binds it by roughly 0.038 eV. No negative state was found to be stable in the gap.", "Counting from the valence-band top, the study from r²SCAN+rVV10's energies, in HSE06's gap of 2.9 eV, has (+1/0) shallow, about 0.038 eV from the conduction-band bottom by a hydrogen-like model.", "At a charge of +1, it has 4 Se at 2.45 Å and 4 Zn at 2.98 Å.", "In DD-RSH-CAM some of the charge is in a band at a charge of 0, so that state is left out.", "The defect's own relaxation in DD-RSH-CAM gained 0.01 eV at +1.", "These further numbers aren't settled. A state at a charge of 0 isn't counted, since some of the charge is in a band. If it is counted, then by DD-RSH-CAM's own states, at +1 and 0, (+1/0) lies 0.43 eV inside the conduction band. The energy of so spread an electron depends on the cell. At its one k-point, the perfect crystal's lowest empty level lies 1.03 eV above the conduction-band bottom, and the electron gains up to 0.33 eV by exchange with itself.", "A shallow level's depth isn't the hybrid's own, since the model takes the mass and permittivity that the study in r²SCAN used."]}, "run_times": ["HSE06 single point, with a search for lower states, in our DFT code (48 atoms): 144 s on 8 vCPUs (AMD EPYC).", "HSE06 relaxation, with a search for lower states, in our DFT code, 3 runs (48 to 49 atoms): 94 to 408 s each on 8 vCPUs (AMD EPYC, Intel Xeon).", "HSE06 band edges of the host in our DFT code (4 atoms): 5 s on 16 vCPUs (AMD EPYC).", "HSE06 relaxation of the host's own cell in our DFT code (4 atoms): 27 s on 8 vCPUs (Intel Xeon).", "HSE06 band edges of the host in our DFT code (4 atoms): 19 s on 8 vCPUs (Intel Xeon).", "DD-RSH-CAM single point, with a search for lower states, in our DFT code (48 atoms): 187 s on 8 vCPUs (AMD EPYC).", "DD-RSH-CAM relaxation, with a search for lower states, in our DFT code, 3 runs (48 to 49 atoms): 138 to 642 s each on 8 vCPUs (AMD EPYC, Intel Xeon).", "DD-RSH-CAM band edges of the host in our DFT code (4 atoms): 6 s on 16 vCPUs (AMD EPYC).", "DD-RSH-CAM relaxation of the host's own cell in our DFT code (4 atoms): 16 s on 8 vCPUs (Intel Xeon).", "DD-RSH-CAM band edges of the host in our DFT code (4 atoms): 14 s on 8 vCPUs (Intel Xeon).", "HSE06 single point of a reference in our DFT code (1 atoms): 7 s on 8 vCPUs (AMD EPYC).", "r²SCAN+rVV10 single point, with a search for lower states, in our DFT code, 2 runs (48 to 49 atoms): 50 to 63 s each on 8 vCPUs (AMD EPYC, Intel Xeon).", "r²SCAN+rVV10 single point of a reference in our DFT code (1 atoms): 7 s on 8 vCPUs (Intel Xeon)."]}